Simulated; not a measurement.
{"formula": "YHf2Pt2", "space_group": "I4/mmm", "property": "electric field gradients and quadrupole couplings", "method": {"name": "r²SCAN", "program": "dft", "known_error": "These runs use's own PAW data, which differ from the ground state's."}, "notes": ["The gradients are for atoms at rest. Vzz is the tensor's principal value of largest size. A coupling is the size of eQVzz/h, for the isotope's tabulated quadrupole moment Q (Stone, IAEA, INDC(NDS)-0833, 2021).", "Spin–orbit coupling is left out, which can move the gradients at and beside Hf and Pt. In our tests it moved some heavy elements' by next to nothing, and Bi's in Bi₂Se₃ by over half.", "We haven't compared a gradient at Pt with measurement, so the known error doesn't cover it."], "caution": "Some of these results are doubtful; see the notes after them.", "values": {"sites": {"Y": {"Vzz_1e21_V_per_m2": 2.86, "asymmetry": 0.0}, "Hf": {"Vzz_1e21_V_per_m2": 12.4, "asymmetry": 0.0, "isotope": "177Hf", "quadrupole_coupling_size_MHz": 1009, "highest_NQR_line_MHz": 216}, "Pt": {"Vzz_1e21_V_per_m2": -10.5, "asymmetry": 0.0, "Vzz_axis": "along c (towards a neighbouring Pt)"}}}, "structure": {"cell": {"a": 4.544, "c": 10.788}, "sites": [["Y", "2a", 0, 0, 0], ["Hf", "4d", 0, 0.5, 0.25], ["Pt", "4e", 0, 0, 0.3791]], "relaxed_in": "r²SCAN", "starting_structure": "a calculated one from the Alexandria database"}, "ground_state": {"method": "r²SCAN", "program": "dft", "energy_above_hull_meV_per_atom": 86, "magnetic_order": "none"}, "notes_on_the_results": {"notes": ["By Löwdin's projections in the DFT code, Pt's d orbitals hold 8.80 electrons, and dxy + dx²−y² − (dxz + dyz)/2 − dz² is +0.01, with z along the axis of Vzz. These counts move charge from anions to cations, so they compare only between sites with like neighbours, and to about 0.03 electron. A positive imbalance makes Vzz more positive, but uneven p orbitals, which aren't counted, often outweigh it.", "The gradient at Pt is what is left of large parts that cancel.", "At Y and Hf, a coarser mesh of k-points may change the gradient by up to a quarter, or by 0.04 × 10²¹ V/m² where it is small."]}, "run_times": {"this_property": ["r²SCAN single point with electric field gradients (5 atoms, 3,888 k-points): 49 s on 4 vCPUs (Intel Xeon).", "r²SCAN single point with electric field gradients on a coarser k-mesh as a check (5 atoms, 1,600 k-points): 20 s on 4 vCPUs (Intel Xeon).", "r²SCAN single point (5 atoms, 864 k-points): 20 s on 4 vCPUs (AMD EPYC).", "Together these used 5.9 vCPU-minutes."]}}